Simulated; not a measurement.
{"formula": "SrCaMgZn", "space_group": "F-43m", "property": "relaxed structure and formation energy", "method": {"name": "r²SCAN", "program": "dft", "known_error": "On alloys and other crystals with few anions or none in our tests, it missed measured formation enthalpies by 0.05 eV per atom and volumes by 1.5% on average. Its competing phases and elements may have used any of our builds. Put on one zero, their energies agreed within 0.13 meV per atom in nine of ten, but about one magnetic run in fifty ended in another state."}, "notes": ["A learned potential took the relaxation's first steps, and DFT finished it. No distortion of lower symmetry was looked for, except any that an order of spins or orbitals brings, so the crystal may be unstable against one.", "The hull is built from a list of measured and predicted phases of these elements, in the same method. Most of those were relaxed by a learned potential and then loosely by DFT, which in a few left the potential's cell as it was.", "The states at the Fermi level are averaged over about 0.1 eV.", "Our list of phases has no other structure of this formula, so none was compared."], "values": {"formation_energy_eV_per_atom": -0.074, "energy_above_hull_meV_per_atom": 94, "cohesive_energy_eV_per_atom": 1.84, "band_gap_eV": 0.0, "states_at_fermi_level_per_eV_per_atom": 0.79, "unenhanced_sommerfeld_coefficient_mJ_per_K2_per_mol_of_atoms": 1.86, "density_g_per_cm3": 2.98, "volume_Å3_per_atom": 30.33, "magnetic_order": "none", "dimensions_of_bonding": 3, "is_polar": false, "nearest_neighbours_Å": {"Ca–Mg": 3.4, "Sr–Mg": 3.4, "Sr–Zn": 3.4}, "neighbours": {"Sr": "4 Mg at 3.40 Å, 4 Zn at 3.40 Å and 6 Ca at 3.93 Å", "Ca": "4 Mg at 3.40 Å, 4 Zn at 3.40 Å and 6 Sr at 3.93 Å", "Mg": "4 Sr at 3.40 Å and 4 Ca at 3.40 Å", "Zn": "4 Sr at 3.40 Å and 4 Ca at 3.40 Å"}, "shortest_distances_of_other_pairs_Å": {"Mg–Zn": 3.93}, "lowest_mixture_of_other_formulas": [{"formula": "CaMg2", "space_group": "P6_3/mmc", "share_of_atoms": 0.375, "formation_energy_eV_per_atom": -0.131, "structure_is_from": "the Materials Project"}, {"formula": "CaZn2", "space_group": "Imma", "share_of_atoms": 0.375, "formation_energy_eV_per_atom": -0.318, "structure_is_from": "the Materials Project"}, {"formula": "Sr", "share_of_atoms": 0.25}], "energy_above_that_mixture_meV_per_atom": 94}, "structure": {"cell": {"a": 7.858}, "sites": [["Sr", "4a", 0, 0, 0], ["Ca", "4b", 0.5, 0.5, 0.5], ["Mg", "4c", 0.25, 0.25, 0.25], ["Zn", "4d", 0.75, 0.75, 0.75]], "relaxed_in": "r²SCAN", "before_relaxation": {"source": "a calculated one from the Alexandria database", "space_group": "F-43m", "cell": {"a": 7.878}, "sites": [["Sr", "4a", 0, 0, 0], ["Ca", "4b", 0.5, 0.5, 0.5], ["Mg", "4c", 0.25, 0.25, 0.25], ["Zn", "4d", 0.75, 0.75, 0.75]]}}, "notes_on_the_results": {"notes": ["The formation energy is relative to fcc Sr (ferromagnetic in r²SCAN, unlike the real metal; the moments lower that metal by about 8 meV per Sr atom), fcc Ca, hcp Mg and hcp Zn.", "No lower state came from starting with parallel or opposed spins. The first, coarse run had moments, which died in the relaxation."]}, "run_times": {"relaxation_and_ground_state": ["The learned potential PET-MAD, first guess at the structure, which DFT may not use (4 atoms): 10 s on 4 vCPUs (AMD EPYC).", "r²SCAN single point, 8 runs: from 6 s (4 atoms, 7×7×7 k-mesh, light settings) to 25 s (8 atoms, 256 k-points, spin-polarised, light settings) on 4 vCPUs (Intel Xeon), summing to 93 s.", "r²SCAN relaxation, 3 runs (4 atoms, 4 steps): from 16 s (7×7×7 k-mesh, spin-polarised) to 21 s (12×12×12 k-mesh) on 4 vCPUs (Intel Xeon), summing to 57 s.", "r²SCAN single point with band energies (4 atoms, 7×7×7 k-mesh, bands at 72 k-points): 17 s on 4 vCPUs (Intel Xeon).", "Together these used 12 vCPU-minutes."]}}